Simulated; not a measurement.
{"material": "Ru(0001) on Hf-ended SrHfO₃(101) (orthorhombic perovskite structure)", "family": "metal films on oxides and halides", "design": {"metal": "Ru(0001)", "substrate": "SrHfO3(101):Hf"}, "interface": "Ru(0001) on Hf-ended SrHfO₃(101) (orthorhombic perovskite structure)", "metal_structure": "hcp", "model": "A clean film on a clean face, at 0 K. It is strained to a common cell with at least six of its atoms to a layer, and never to a smaller one or a multiple of that, even where the two lattices match, so it usually meets the face at many different sites. The work of adhesion is the work to part them, or twice the metal's surface energy if that is less. The contact angle follows from it by the Young–Dupré equation.", "method": "r²SCAN+rVV10 with PAW at 450 eV, in the DFT code. The learned potential PET-MAD searched for the face's reconstruction and the film's placing, and DFT relaxed the lowest that it found, with the ceramic's lower half held and the film's outer layers rigid. There is no dipole correction. Each material's crystal and surface energy, and an insulator's band edges, were calculated once beforehand, and aren't among this design's timed runs.", "check_against_measurements": {"summary": "The work of adhesion was compared with published wetting, mostly read at second hand (Harding 1970, Ogino 1973, Li 1992, Gladkikh 2015, and others). Nearly all is of liquid drops, whose works were divided by 0.78, the median ratio of the liquids' measured tensions to the calculated surface energies. On 46 pairs, changes were 0.73 J/m² off, against 0.84 for predicting none, but changes of substrate alone were no better than predicting none, and Fe, Co and Ni on silica came out about 1 J/m² too low. So the least change is supported only for a change of metal. A single contact angle, fitted to all pairs, does better, at 0.60. Pairs that reacted in the laboratory were left out, though some are allowed here, such as Ti on MgO. The angle was not scored, and the height and the barrier are unchecked. Three pairs that were found later, on Y₂O₃ and BaTiO₃, were missed by 0.4 to 0.6 J/m², and leave those figures nearly as they are. Only 16 of the listed crystals were compared, so the rest are unchecked, as are films of Sb, Bi and compounds.", "properties": {"work of adhesion": {"bar": "missed, with an error in a change of 0.73 J/m² where at most 0.45 was allowed, and 73% of signs right where 80% were needed", "least_change_taken_as_resolved": "0.8 J/m²"}}, "failed": {"a work of adhesion's change between two substrates": "an error in a change of 0.68 J/m², against a bar of 0.45 and 0.60 for predicting no change"}}, "warnings": ["This face's ending names its highest atoms, or an ionic crystal's highest cation, which needn't make up its whole outer plane."], "work_of_adhesion_J_per_m2": 1.63, "work_to_part_J_per_m2": 1.63, "work_to_part_before_sides_relax_J_per_m2": 2.23, "work_to_part_by_PET_MAD_J_per_m2": 1.02, "given_back_as_sides_relax_J_per_m2": {"film": 0.18, "ceramic": 0.41}, "contact_angle_degrees": 120, "metal_surface_energy_J_per_m2": 3.24, "ceramic_surface_energy_mean_of_both_faces_J_per_m2": 1.5, "first_layer_above_highest_ceramic_atom_angstrom": 2.13, "first_layer_to_nearest_ceramic_atom": {"Ru–O": {"least_angstrom": 2.11, "mean_angstrom": 2.78, "film_atoms": 21, "film_atoms_near_the_least": 9, "near_means_within_angstrom": 0.35}, "Ru–Hf": {"least_angstrom": 2.72, "mean_angstrom": 3.06, "film_atoms": 21, "film_atoms_near_the_least": 12, "near_means_within_angstrom": 0.35}, "Ru–Sr": {"least_angstrom": 4.5, "mean_angstrom": 4.81, "film_atoms": 21, "film_atoms_near_the_least": 13, "near_means_within_angstrom": 0.35}}, "in_the_top_angstrom_of_a_cell_of_the_bare_face": "8 O and 4 Hf", "area_angstrom2": 132.8, "film_principal_strains": [0.0449, -0.0385], "angle_as_laid_between_film_shortest_in_plane_bond_and_face_shortest_repeat_degrees": 0.0, "k_mesh": [3, 2, 1], "electron_barrier_with_HSE06_edges_eV": 2.76, "ceramic_HSE06_gap_on_its_mesh_eV": 5.88, "barrier_range_over_the_middle_atoms_eV": 0.32, "barrier_definition": "The bulk's HSE06 conduction edge, lined up on the electrostatic potential at the slab's middle atoms, less the slab's r²SCAN+rVV10 Fermi level. The range is the span of those atoms' line-ups. That span is between single sites of a thin, relaxed slab, and isn't the mean's error. In 173 test designs the innermost atoms alone moved the mean by at most about 0.25 eV.", "bulk_HSE06_and_r2SCAN_edges_seconds_on_16_CPUs": 79, "crystals": ["SrHfO₃ is indexed in Pnma, with a = 5.781 Å, b = 8.139 Å, c = 5.754 Å, as DFT relaxed it. It started from the Materials Project's entry mp-3378, which PET-MAD relaxed first."], "structure_relaxed_by_PET_MAD": {"cell_angstrom": [[0.0, -8.139, 0.0], [16.313, 0.0, 0.0], [0.0, 0.0, 30.093]], "elements": ["O", "O", "O", "O", "O", "O", "O", "O", "Hf", "Hf", "Hf", "Hf", "Hf", "Hf", "Hf", "Hf", "O", "O", "O", "O", "O", "O", "O", "O", "Sr", "Sr", "Sr", "Sr", "O", "O", "O", "O", "O", "O", "O", "O", "Sr", "Sr", "Sr", "Sr", "O", "O", "O", "O", "O", "O", "O", "O", "Hf", "Hf", "Hf", "Hf", "Hf", "Hf", "Hf", "Hf", "O", "O", "O", "O", "O", "O", "O", "O", "Sr", "Sr", "Sr", "Sr", "O", "O", "O", "O", "O", "O", "O", "O", "Sr", "Sr", "Sr", "Sr", "O", "O", "O", "O", "O", "O", "O", "O", "Hf", "Hf", "Hf", "Hf", "Hf", "Hf", "Hf", "Hf", "O", "O", "O", "O", "O", "O", "O", "O", "Sr", "Sr", "Sr", "Sr", "O", "O", "O", "O", "O", "O", "O", "O", "Sr", "Sr", "Sr", "Sr", "Ru", "Ru", "Ru", "Ru", "Ru", "Ru", "Ru", "Ru", "Ru", "Ru", "Ru", "Ru", "Ru", "Ru", "Ru", "Ru", "Ru", "Ru", "Ru", "Ru", "Ru", "Ru", "Ru", "Ru", "Ru", "Ru", "Ru", "Ru", "Ru", "Ru", "Ru", "Ru", "Ru", "Ru", "Ru", "Ru", "Ru", "Ru", "Ru", "Ru", "Ru", "Ru", "Ru", "Ru", "Ru", "Ru", "Ru", "Ru", "Ru", "Ru", "Ru", "Ru", "Ru", "Ru", "Ru", "Ru", "Ru", "Ru", "Ru", "Ru", "Ru", "Ru", "Ru", "Ru", "Ru", "Ru", "Ru", "Ru", "Ru", "Ru", "Ru", "Ru", "Ru", "Ru", "Ru", "Ru", "Ru", "Ru", "Ru", "Ru", "Ru", "Ru", "Ru", "Ru"], "positions_angstrom": [[10.498, -1.984, 16.081], [1.628, -2.006, 16.005], [12.362, -4.479, 15.986], [4.05, -3.698, 16.022], [12.376, -7.804, 15.958], [4.007, -8.403, 15.944], [14.792, -6.119, 15.981], [5.989, -6.165, 16.019], [10.294, 0.057, 15.742], [1.969, 0.019, 15.626], [14.407, -8.163, 15.632], [6.087, -8.232, 15.739], [14.394, -4.064, 15.652], [6.164, -4.006, 15.695], [10.254, -4.108, 15.7], [2.014, -4.039, 15.657], [14.212, -2.046, 15.242], [6.227, -2.051, 15.178], [8.197, -0.012, 15.807], [0.032, -0.028, 15.032], [8.209, -4.039, 15.328], [0.044, -4.031, 15.108], [10.148, -6.089, 15.234], [2.113, -6.079, 15.246], [12.224, -6.087, 13.789], [4.073, -6.162, 13.707], [-0.028, -6.08, 13.699], [8.086, -6.127, 13.789], [10.544, -3.704, 13.723], [2.383, -3.724, 13.671], [10.398, -0.321, 13.732], [2.399, -0.319, 13.658], [13.981, -7.817, 13.658], [5.971, -7.837, 13.725], [14.018, -4.403, 13.667], [5.842, -4.424, 13.722], [8.308, -2.049, 13.675], [0.138, -2.052, 13.613], [12.38, -2.0, 13.562], [4.228, -2.049, 13.634], [14.503, -2.032, 11.986], [6.388, -2.043, 12.014], [8.204, -4.354, 11.942], [0.049, -4.322, 11.851], [8.202, -7.836, 11.884], [0.046, -7.871, 11.852], [10.556, -6.099, 11.888], [2.392, -6.101, 11.861], [14.324, -0.002, 11.616], [6.178, -0.02, 11.622], [10.231, 0.001, 11.628], [2.082, -0.012, 11.614], [10.241, -4.064, 11.632], [2.091, -4.058, 11.615], [14.321, -4.061, 11.615], [6.17, -4.066, 11.628], [9.895, -2.033, 11.416], [1.784, -2.032, 11.366], [12.262, -0.286, 11.402], [4.142, -0.26, 11.399], [12.269, -3.785, 11.38], [4.14, -3.795, 11.379], [14.115, -6.102, 11.274], [5.953, -6.108, 11.316], [16.295, -6.105, 9.743], [8.139, -6.105, 9.743], [12.169, -6.105, 9.701], [4.013, -6.105, 9.701], [14.565, -3.755, 9.592], [6.409, -3.755, 9.592], [14.565, -0.316, 9.592], [6.409, -0.316, 9.592], [10.022, -7.838, 9.585], [1.866, -7.838, 9.585], [10.022, -4.372, 9.586], [1.866, -4.372, 9.586], [12.403, -2.035, 9.549], [4.247, -2.035, 9.549], [8.297, -2.035, 9.475], [0.141, -2.035, 9.475], [10.555, -2.035, 7.832], [2.399, -2.035, 7.832], [12.292, -4.447, 7.738], [4.136, -4.447, 7.738], [12.293, -7.763, 7.739], [4.136, -7.763, 7.739], [14.728, -6.105, 7.79], [6.572, -6.105, 7.79], [10.256, -8.119, 7.498], [2.1, -8.119, 7.498], [10.256, -4.092, 7.498], [2.1, -4.092, 7.498], [14.327, -0.013, 7.513], [6.171, -0.013, 7.513], [14.327, -4.058, 7.513], [6.171, -4.058, 7.513], [13.905, -2.035, 7.35], [5.749, -2.035, 7.35], [8.219, -0.373, 7.348], [0.062, -0.373, 7.348], [8.219, -3.698, 7.348], [0.062, -3.698, 7.348], [9.945, -6.105, 7.154], [1.788, -6.105, 7.154], [12.31, -6.105, 5.717], [4.154, -6.105, 5.717], [16.077, -6.105, 5.688], [7.92, -6.105, 5.688], [10.437, -3.724, 5.5], [2.281, -3.724, 5.5], [10.438, -0.348, 5.5], [2.281, -0.348, 5.5], [14.201, -7.808, 5.519], [6.045, -7.808, 5.519], [14.201, -4.402, 5.519], [6.045, -4.402, 5.519], [8.526, -2.035, 5.574], [0.37, -2.035, 5.574], [12.217, -2.036, 5.59], [4.061, -2.036, 5.59], [8.191, -10.844, 18.267], [8.228, -5.327, 18.273], [10.452, -3.928, 18.44], [8.204, -8.092, 18.066], [10.49, -6.536, 18.261], [12.765, -4.861, 18.108], [15.242, -3.431, 18.317], [10.524, -9.458, 18.187], [12.758, -7.738, 18.087], [15.168, -6.172, 18.061], [17.484, -4.645, 18.317], [19.95, -3.114, 18.162], [12.982, -10.353, 18.267], [15.215, -8.96, 18.286], [17.504, -7.282, 18.288], [19.798, -5.782, 18.259], [22.23, -4.191, 18.423], [17.561, -10.007, 18.07], [19.953, -8.416, 18.088], [22.226, -6.762, 18.143], [22.211, -9.694, 18.274], [7.467, -3.996, 20.377], [7.429, -6.762, 20.252], [9.716, -5.286, 20.381], [7.458, -9.417, 20.285], [9.723, -7.979, 20.237], [12.131, -6.325, 20.249], [14.373, -4.881, 20.236], [9.739, -10.626, 20.373], [12.087, -9.036, 20.266], [14.403, -7.527, 20.225], [16.694, -5.981, 20.338], [19.104, -4.393, 20.302], [12.149, -3.605, 20.328], [14.41, -10.251, 20.36], [16.782, -8.678, 20.305], [19.085, -7.148, 20.285], [21.377, -5.64, 20.346], [16.811, -3.189, 20.329], [19.084, -9.842, 20.194], [21.424, -8.278, 20.256], [21.367, -2.862, 20.364], [8.213, -10.784, 22.465], [8.213, -5.358, 22.465], [10.544, -3.808, 22.465], [8.213, -8.071, 22.465], [10.544, -6.521, 22.465], [12.874, -4.97, 22.465], [15.204, -3.42, 22.465], [10.544, -9.234, 22.465], [12.874, -7.683, 22.465], [15.204, -6.133, 22.465], [17.535, -4.583, 22.465], [19.865, -3.032, 22.465], [12.874, -10.396, 22.465], [15.204, -8.846, 22.465], [17.535, -7.296, 22.465], [19.865, -5.745, 22.465], [22.196, -4.195, 22.465], [17.535, -10.009, 22.465], [19.865, -8.458, 22.465], [22.196, -6.908, 22.465], [22.196, -9.621, 22.465], [7.436, -4.066, 24.593], [7.436, -6.779, 24.593], [9.767, -5.229, 24.593], [7.436, -9.492, 24.593], [9.767, -7.942, 24.593], [12.097, -6.391, 24.593], [14.428, -4.841, 24.593], [9.767, -10.655, 24.593], [12.097, -9.104, 24.593], [14.428, -7.554, 24.593], [16.758, -6.004, 24.593], [19.088, -4.454, 24.593], [12.097, -3.678, 24.593], [14.428, -10.267, 24.593], [16.758, -8.717, 24.593], [19.088, -7.167, 24.593], [21.419, -5.616, 24.593], [16.758, -3.291, 24.593], [19.088, -9.88, 24.593], [21.419, -8.329, 24.593], [21.419, -2.903, 24.593]]}, "structure_relaxed_by_DFT": {"cell_angstrom": [[0.0, -8.139, 0.0], [16.313, 0.0, 0.0], [0.0, 0.0, 30.093]], "elements": ["O", "O", "O", "O", "O", "O", "O", "O", "Hf", "Hf", "Hf", "Hf", "Hf", "Hf", "Hf", "Hf", "O", "O", "O", "O", "O", "O", "O", "O", "Sr", "Sr", "Sr", "Sr", "O", "O", "O", "O", "O", "O", "O", "O", "Sr", "Sr", "Sr", "Sr", "O", "O", "O", "O", "O", "O", "O", "O", "Hf", "Hf", "Hf", "Hf", "Hf", "Hf", "Hf", "Hf", "O", "O", "O", "O", "O", "O", "O", "O", "Sr", "Sr", "Sr", "Sr", "O", "O", "O", "O", "O", "O", "O", "O", "Sr", "Sr", "Sr", "Sr", "O", "O", "O", "O", "O", "O", "O", "O", "Hf", "Hf", "Hf", "Hf", "Hf", "Hf", "Hf", "Hf", "O", "O", "O", "O", "O", "O", "O", "O", "Sr", "Sr", "Sr", "Sr", "O", "O", "O", "O", "O", "O", "O", "O", "Sr", "Sr", "Sr", "Sr", "Ru", "Ru", "Ru", "Ru", "Ru", "Ru", "Ru", "Ru", "Ru", "Ru", "Ru", "Ru", "Ru", "Ru", "Ru", "Ru", "Ru", "Ru", "Ru", "Ru", "Ru", "Ru", "Ru", "Ru", "Ru", "Ru", "Ru", "Ru", "Ru", "Ru", "Ru", "Ru", "Ru", "Ru", "Ru", "Ru", "Ru", "Ru", "Ru", "Ru", "Ru", "Ru", "Ru", "Ru", "Ru", "Ru", "Ru", "Ru", "Ru", "Ru", "Ru", "Ru", "Ru", "Ru", "Ru", "Ru", "Ru", "Ru", "Ru", "Ru", "Ru", "Ru", "Ru", "Ru", "Ru", "Ru", "Ru", "Ru", "Ru", "Ru", "Ru", "Ru", "Ru", "Ru", "Ru", "Ru", "Ru", "Ru", "Ru", "Ru", "Ru", "Ru", "Ru", "Ru"], "positions_angstrom": [[10.496, -1.989, 16.058], [1.685, -2.024, 15.987], [12.371, -4.438, 15.961], [4.043, -3.783, 16.009], [12.38, -7.825, 15.946], [4.015, -8.371, 15.917], [14.767, -6.115, 15.964], [6.025, -6.167, 15.977], [10.304, 0.038, 15.705], [1.966, 0.008, 15.596], [14.42, -8.174, 15.597], [6.096, -8.229, 15.707], [14.411, -4.039, 15.615], [6.155, -4.022, 15.663], [10.268, -4.094, 15.67], [1.991, -4.069, 15.623], [14.209, -2.04, 15.183], [6.202, -2.059, 15.189], [8.208, -0.026, 15.749], [0.035, -0.041, 14.997], [8.212, -4.034, 15.36], [0.044, -4.027, 15.037], [10.165, -6.092, 15.286], [2.099, -6.097, 15.202], [12.229, -6.087, 13.794], [4.071, -6.163, 13.708], [-0.047, -6.09, 13.678], [8.082, -6.13, 13.796], [10.54, -3.698, 13.7], [2.405, -3.718, 13.653], [10.418, -0.326, 13.716], [2.406, -0.357, 13.638], [13.976, -7.792, 13.641], [5.967, -7.836, 13.708], [14.002, -4.419, 13.645], [5.849, -4.442, 13.697], [8.312, -2.042, 13.675], [0.165, -2.05, 13.574], [12.386, -2.006, 13.531], [4.23, -2.05, 13.615], [14.507, -2.033, 11.977], [6.399, -2.046, 12.011], [8.209, -4.361, 11.94], [0.053, -4.316, 11.843], [8.208, -7.838, 11.888], [0.05, -7.885, 11.844], [10.56, -6.101, 11.889], [2.388, -6.107, 11.862], [14.327, -0.002, 11.608], [6.184, -0.02, 11.615], [10.235, 0.001, 11.617], [2.089, -0.015, 11.606], [10.242, -4.066, 11.624], [2.098, -4.062, 11.61], [14.324, -4.062, 11.608], [6.175, -4.07, 11.621], [9.901, -2.033, 11.409], [1.8, -2.037, 11.349], [12.266, -0.287, 11.392], [4.149, -0.257, 11.392], [12.272, -3.788, 11.37], [4.146, -3.805, 11.368], [14.124, -6.104, 11.268], [5.963, -6.112, 11.306], [16.295, -6.105, 9.743], [8.139, -6.105, 9.743], [12.169, -6.105, 9.701], [4.013, -6.105, 9.701], [14.565, -3.755, 9.592], [6.409, -3.755, 9.592], [14.565, -0.316, 9.592], [6.409, -0.316, 9.592], [10.022, -7.838, 9.585], [1.866, -7.838, 9.585], [10.022, -4.372, 9.586], [1.866, -4.372, 9.586], [12.403, -2.035, 9.549], [4.247, -2.035, 9.549], [8.297, -2.035, 9.475], [0.141, -2.035, 9.475], [10.555, -2.035, 7.832], [2.399, -2.035, 7.832], [12.292, -4.447, 7.738], [4.136, -4.447, 7.738], [12.293, -7.763, 7.739], [4.136, -7.763, 7.739], [14.728, -6.105, 7.79], [6.572, -6.105, 7.79], [10.256, -8.119, 7.498], [2.1, -8.119, 7.498], [10.256, -4.092, 7.498], [2.1, -4.092, 7.498], [14.327, -0.013, 7.513], [6.171, -0.013, 7.513], [14.327, -4.058, 7.513], [6.171, -4.058, 7.513], [13.905, -2.035, 7.35], [5.749, -2.035, 7.35], [8.219, -0.373, 7.348], [0.062, -0.373, 7.348], [8.219, -3.698, 7.348], [0.062, -3.698, 7.348], [9.945, -6.105, 7.154], [1.788, -6.105, 7.154], [12.31, -6.105, 5.717], [4.154, -6.105, 5.717], [16.077, -6.105, 5.688], [7.92, -6.105, 5.688], [10.437, -3.724, 5.5], [2.281, -3.724, 5.5], [10.438, -0.348, 5.5], [2.281, -0.348, 5.5], [14.201, -7.808, 5.519], [6.045, -7.808, 5.519], [14.201, -4.402, 5.519], [6.045, -4.402, 5.519], [8.526, -2.035, 5.574], [0.37, -2.035, 5.574], [12.217, -2.036, 5.59], [4.061, -2.036, 5.59], [8.198, -10.832, 18.222], [8.217, -5.334, 18.225], [10.455, -3.891, 18.373], [8.202, -8.089, 18.052], [10.519, -6.489, 18.208], [12.789, -4.884, 18.099], [15.248, -3.403, 18.255], [10.532, -9.418, 18.174], [12.778, -7.739, 18.085], [15.174, -6.153, 18.047], [17.476, -4.64, 18.27], [19.932, -3.106, 18.136], [12.949, -10.377, 18.224], [15.223, -8.939, 18.234], [17.496, -7.297, 18.236], [19.803, -5.773, 18.22], [22.233, -4.176, 18.367], [17.563, -10.018, 18.05], [19.946, -8.426, 18.085], [22.222, -6.764, 18.121], [22.214, -9.684, 18.227], [7.452, -4.019, 20.291], [7.431, -6.761, 20.21], [9.745, -5.246, 20.302], [7.444, -9.426, 20.226], [9.755, -7.938, 20.213], [12.116, -6.345, 20.222], [14.415, -4.836, 20.223], [9.752, -10.617, 20.319], [12.093, -9.047, 20.22], [14.413, -7.522, 20.203], [16.732, -5.98, 20.292], [19.09, -4.404, 20.247], [12.125, -3.627, 20.275], [14.422, -10.236, 20.283], [16.762, -8.687, 20.268], [19.081, -7.155, 20.222], [21.394, -5.606, 20.31], [16.781, -3.23, 20.298], [19.091, -9.841, 20.174], [21.426, -8.278, 20.238], [21.403, -2.844, 20.306], [8.212, -10.782, 22.375], [8.212, -5.356, 22.375], [10.542, -3.806, 22.375], [8.212, -8.069, 22.375], [10.542, -6.519, 22.375], [12.873, -4.968, 22.375], [15.203, -3.418, 22.375], [10.542, -9.232, 22.375], [12.873, -7.681, 22.375], [15.203, -6.131, 22.375], [17.534, -4.581, 22.375], [19.864, -3.03, 22.375], [12.873, -10.394, 22.375], [15.203, -8.844, 22.375], [17.534, -7.294, 22.375], [19.864, -5.744, 22.375], [22.194, -4.193, 22.375], [17.534, -10.007, 22.375], [19.864, -8.457, 22.375], [22.194, -6.906, 22.375], [22.194, -9.619, 22.375], [7.435, -4.064, 24.503], [7.435, -6.777, 24.503], [9.766, -5.227, 24.503], [7.435, -9.49, 24.503], [9.766, -7.94, 24.503], [12.096, -6.39, 24.503], [14.426, -4.839, 24.503], [9.766, -10.653, 24.503], [12.096, -9.103, 24.503], [14.426, -7.552, 24.503], [16.757, -6.002, 24.503], [19.087, -4.452, 24.503], [12.096, -3.676, 24.503], [14.426, -10.265, 24.503], [16.757, -8.715, 24.503], [19.087, -7.165, 24.503], [21.418, -5.614, 24.503], [16.757, -3.289, 24.503], [19.087, -9.878, 24.503], [21.418, -8.327, 24.503], [21.418, -2.901, 24.503]]}, "run_times": ["search of a film's placings with PET-MAD (204 atoms): 213 s on 16 vCPUs (AMD EPYC).", "r²SCAN+rVV10 relaxation of a slab, 5 runs (84 to 204 atoms): 57 to 1,166 s each on 16 vCPUs (AMD EPYC, Intel Xeon).", "r²SCAN+rVV10 levels of a slab (204 atoms): 285 s on 16 vCPUs (AMD EPYC)."]}